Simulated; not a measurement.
{"formula": "Sc4FeAl", "space_group": "C2/c", "property": "magnetic ground state among collinear orders", "method": {"name": "r²SCAN", "program": "dft", "known_error": "On metals of V to Ni other than oxides and halides in our tests, it told rightly whether a magnet has a net moment or is an antiferromagnet in 82 of 96, made strong magnets' net moments 14% too large on average, and gave moments to 13 of 22 that have no magnetic order. Its competing phases and elements may have used any of our builds. Put on one zero, their energies agreed within 0.13 meV per atom in nine of ten, but about one magnetic run in fifty ended in another state."}, "notes": ["The moments are spins alone, and a site's is that within a sphere whose radius is about 0.4 of its atom's shortest bond.", "A label such as Sc1 counts that element's sites, in the structure's order.", "r²SCAN puts the magnetic metals Cr, Fe and Co too low in energy beside many of their compounds, so one that has been made can seem unstable, most of all where that element is among its competing phases.", "Plain r²SCAN's moments in the antiferromagnetic metals that we tested were about right where the measured ones are large, but 1 to 2 μB too high where those are about 2 μB or less. Plain r²SCAN also gives moments, small or large, to many metals that have no magnetic order."], "caution": "Some of these results are doubtful; see the notes after them.", "values": {"magnetic_order": "antiferromagnetic", "kind_of_order_is_decided_in_this_method": false, "net_moment_μB_per_formula_unit": 0.0, "site_moments_μB": {"Sc1": [0.37, -0.37], "Sc2": [0.27, -0.27], "Fe": [2.11, -2.11]}, "list_of_orders": [{"order": "the ground state's order (spins opposed in none of the Fe–Fe pairs at 2.70 Å and all at 7.38 Å)", "energy_meV_per_magnetic_atom": -2.9}, {"order": "parallel spins on Fe", "energy_meV_per_magnetic_atom": 0}, {"order": "spins opposed in none of the Fe–Fe pairs at 2.70 Å and half at 7.38 Å", "energy_meV_per_magnetic_atom": 5.8}, {"order": "spins opposed in half of the Fe–Fe pairs at 2.70 Å and none at 7.38 Å", "energy_meV_per_magnetic_atom": 110}, {"order": "spins opposed in all of the Fe–Fe pairs at 2.70 Å and half at 7.38 Å", "energy_meV_per_magnetic_atom": 129}]}, "structure": {"cell": {"a": 8.145, "b": 12.372, "c": 5.379, "beta": 109.92}, "sites": [["Sc", "8f", 0.1122, 0.1729, 0.0615], ["Sc", "8f", 0.2118, 0.4256, 0.3565], ["Fe", "4e", 0, 0.0006, 0.25], ["Al", "4e", 0, 0.6272, 0.25]], "relaxed_in": "r²SCAN", "starting_structure": "a calculated one from the Alexandria database"}, "ground_state": {"method": "r²SCAN", "program": "dft", "energy_above_hull_meV_per_atom": 112}, "notes_on_the_results": {"notes": ["By their coarse meshes of k-points, the list's energies can be several meV off.", "The magnetic order is undecided, since the lowest states are too close to rank with confidence. One of them has a net moment of 0.7 μB per formula unit, and the values are for another. Spins are parallel out to 5.38 Å, and opposed in all of the Fe–Fe pairs at 7.38 Å and in all at 7.41 Å. The spins form alternating (010) layers, 6.2 Å apart.", "This is the lowest state found from 17 collinear starts. The list's distances and energies, per Fe, are from rougher runs with fewer k-points, on the structure relaxed from parallel spins. With the two compared states relaxed and with the full k-points, this state lies 2.3 meV per Fe below the state whose large Fe spins are parallel. The list leaves out further states, from +115 up."]}}